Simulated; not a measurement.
{"formula": "Ga7AlAs8", "space_group": "F-43m", "property": "a dopant's or impurity's charge states, levels and formation energy", "of": {"defect": "Ti on Al's site"}, "series": ["Guests on Al's site in Ga7AlAs8 (F-43m)", "Ti on Al's site in different crystals"], "results": {"r²SCAN": {"method": {"name": "r²SCAN supercell at one k-point, searched from several starting structures in PBEsol, corrected for its size, and set against HSE06's band edges, with the energies of the states that are stable or nearly so from a larger supercell of 128 atoms at four k-points", "program": "VASP 6.6.1 for the supercells and the alignment of the band edges, and our DFT code for the host's permittivities, gap in HSE06 and competing phases, with our own scripts for the search, the relaxations and the size correction", "known_error": "As it's run here, against 45 measured levels of 3d metals on a site (19 in Si or Ge), this method was 0.21 eV off on average, or 17% of the gap (101% at worst), and mostly too high, where guessing mid-gap is 24% off. Any that it didn't find in the gap (8) count as at its edge. That missed our pass mark, since it often mistook the change from one guest to another. As it's run here, 30 levels of 3d metals were 0.19 eV from measured ones on average, or 22% of their mean depth, and mostly too high. Any that it didn't find in the gap (1) count as at its edge. The tests of the method as it's run here weren't blind: the calculation, and our rules for which values count, were refined after results on those cases had been seen, though nothing was fitted to them. With earlier builds and no larger supercell, a blind test passed our mark on 28 levels of Ti to Cu, nearly all in tetrahedral semiconductors, whose depths were 0.18 eV from measured ones on average (21% of the mean depth), though both in gaps of over 3.5 eV were 0.8 eV too high. Formation energies were checked only for 8 interstitial 3d metals in Si, and were 0.43 eV (16%) from measured ones on average, and mostly too low.", "formation_energies": "They are VASP's, all lowered by 0.04 eV, which is our DFT code's difference from it on single points at a charge of 0, each with its own elements. That is because VASP's PAW files here are lighter."}, "values": {"host_band_gap_in_HSE06_eV": 1.48, "stable_charges": [1, 0, -1], "transition_levels": [{"charges": "+1/0", "above_valence_band_eV": 0.62, "below_conduction_band_eV": 0.86}, {"charges": "0/-1", "above_valence_band_eV": 1.25, "below_conduction_band_eV": 0.23}], "formation_energy_with_fermi_level_at_valence_band_top_eV": {"+1": 1.09, "0": 1.71, "-1": 2.96}, "formation_energy_with_fermi_level_in_mid_gap_eV": 1.71, "growth_for_these_energies": {"favours_the_defect": "most", "chemical_potentials_from_elements_at_0_K_eV": {"Ti": -2.13, "Al": -1.25}, "in_equilibrium_with": ["solid AlAs from the Materials Project", "solid TiAs from the Materials Project"]}, "unpaired_electrons": {"+1": 0, "0": 1, "-1": 2}, "capture_of_a_carrier": {"check_of_the_relaxation_energy": {"method": "r²SCAN in VASP, on its own structures, corrected for each cell's size", "in_the_first_supercell_at_one_k_point_eV": 0.08, "in_128_atoms_with_four_k_points_eV": 0.1}, "charge_before": 1, "captures": "electron", "zero_phonon_line_eV": 0.87, "relaxation_energy_eV": 0.08, "mean_phonon_energy_meV": null, "huang_rhys_factor": null, "classical_barrier_to_nonradiative_capture_eV": null, "emission_peak_if_radiative_eV": 0.79, "emission_width_at_300_K_eV": 0.15}}, "bader_charges": {"method": "Bader's partition of r²SCAN's density in our DFT code, on VASP's structures and spins, in units of e. They are usually much smaller than formal charges.", "by_the_cell's_charge": {"+1": {"guest": 1.55, "atom_that_it_replaces": 2.1, "nearest_neighbours": [{"element": "As", "count": 4, "mean_charge": -0.93, "in_the_perfect_crystal": -1.11}]}, "0": {"guest": 1.46, "atom_that_it_replaces": 2.1, "nearest_neighbours": [{"element": "As", "count": 4, "mean_charge": -0.95, "in_the_perfect_crystal": -1.11}]}, "−1": {"guest": 1.29, "atom_that_it_replaces": 2.1, "nearest_neighbours": [{"element": "As", "count": 4, "mean_charge": -0.95, "in_the_perfect_crystal": -1.11}]}}}, "second_code": {"method": "Our DFT code repeated the stable states in r²SCAN as single points on VASP's structures and spins, with its own PAW files and its own energies of the elements. It then searched each for a lower electronic state, with the spin free and the atoms held. The structures, the band edges, any change in a larger supercell and any hydrogen-like estimate are taken from the first calculation, so those aren't checked.", "levels_above_valence_band": {"(+1/0)": {"VASP_eV": 0.62, "dft_eV": 0.59, "difference_as_percent_of_the_gap": -1.8}, "(0/−1)": {"VASP_eV": 1.25, "dft_eV": 1.25, "difference_as_percent_of_the_gap": 0.1}}, "formation_energy_from_the_elements_in_mid_gap": {"VASP_eV": 0.86, "dft_eV": 0.82, "difference_as_percent": -5.1}, "search_by_charge": {"+1": "It found no state more than 0.05 eV lower.", "0": "It found no state more than 0.05 eV lower.", "−1": "It found no state more than 0.05 eV lower."}}, "g0w0": {"method": "Our DFT code ran G₀W₀ from r²SCAN, without spin–orbit coupling, on the host's own cell, with a k-mesh of 2×2×2, and on the defect's closed shells, with the supercell's 64 sites and one k-point. A closed shell's quasiparticle gives the level with the atoms held, and our own code corrects that for the cell's size, taking its charge as a point. VASP's energy of the relaxation that follows is added where an electron leaves, and subtracted where one arrives. A level that takes several electrons at once is the mean of its steps. These levels weren't converged in the cell's size or checked against measurements, and a d or f level can depend strongly on the functional from which G₀W₀ starts.", "host's_gap_eV": 1.55, "levels": {"(+1/0)": {"r²SCAN's_level_as_percent_of_HSE06's_gap": 42, "G₀W₀'s_level_above_its_valence_band_eV": 0.84, "as_percent_of_its_gap": 54, "steps": [{"from_charge": 1, "to_charge": 0, "G₀W₀'s_level_with_the_atoms_held_eV": 0.94, "r²SCAN's_relaxation_energy_eV": 0.08, "change_in_a_larger_supercell_eV": -0.02}]}}}}, "HSE06": {"method": {"name": "HSE06 supercell at one k-point, with the atoms relaxed from where r²SCAN left them after a search in PBEsol, and corrected for its size, with r²SCAN's changes of energy in a larger supercell of 128 atoms at four k-points", "program": "Our DFT code, after the semilocal runs in VASP 6.6.1, with our own scripts for the search, the relaxations and the size correction", "known_error": "As it's run here, against 45 measured levels of 3d metals on a site (19 in Si or Ge), this method was 0.18 eV off on average, or 16% of the gap (101% at worst), where guessing mid-gap is 24% off. Any that it didn't find in the gap (7) count as at its edge. That missed our pass mark, since it often mistook the change from one guest to another. As it's run here, 30 levels of 3d metals were 0.18 eV from measured ones on average, or 21% of their mean depth. Any that it didn't find in the gap (5) count as at its edge. The tests of the method as it's run here weren't blind: the calculation, and our rules for which values count, were refined after results on those cases had been seen, though nothing was fitted to them."}, "values": {"host_band_gap_eV": 1.48, "stable_charges": [1, 0, -1], "transition_levels": [{"charges": "+1/0", "above_valence_band_eV": 0.34, "below_conduction_band_eV": 1.15}, {"charges": "0/-1", "above_valence_band_eV": 1.25, "below_conduction_band_eV": 0.23}], "capture_of_a_carrier": {"check_of_the_relaxation_energy": {"method": "r²SCAN in VASP, on its own structures, corrected for each cell's size", "in_the_first_supercell_at_one_k_point_eV": 0.08, "in_128_atoms_with_four_k_points_eV": 0.1}, "charge_before": 1, "captures": "electron", "zero_phonon_line_eV": 1.15, "relaxation_energy_eV": 0.14, "mean_phonon_energy_meV": 28, "huang_rhys_factor": 4.9, "classical_barrier_to_nonradiative_capture_eV": 1.9, "emission_peak_if_radiative_eV": 1.01, "emission_width_at_300_K_eV": 0.21}}}, "DD-RSH-CAM": {"method": {"name": "DD-RSH-CAM supercell at one k-point, with the atoms relaxed from where r²SCAN left them after a search in PBEsol, and corrected for its size, with r²SCAN's changes of energy in a larger supercell of 128 atoms at four k-points", "program": "Our DFT code, after the semilocal runs in VASP 6.6.1, with our own scripts for the search, the relaxations and the size correction", "known_error": "As it's run here, against 42 measured levels of 3d metals on a site (19 in Si or Ge), this method was 0.23 eV off on average, or 19% of the gap (89% at worst), where guessing mid-gap is 24% off. Any that it didn't find in the gap (7) count as at its edge. That missed our pass mark, since it often mistook the change from one guest to another. It gave no value for 3 more. As it's run here, 27 levels of 3d metals were 0.44 eV from measured ones on average, or 51% of their mean depth. We count that as a miss. Any that it didn't find in the gap (7) count as at its edge. It gave no value for 3 more, which may be the harder ones. The tests of the method as it's run here weren't blind: the calculation, and our rules for which values count, were refined after results on those cases had been seen, though nothing was fitted to them."}, "values": {"host_band_gap_eV": 1.71, "stable_charges": [1, 0, -1], "transition_levels": [{"charges": "+1/0", "above_valence_band_eV": 0.21, "below_conduction_band_eV": 1.5}, {"charges": "0/-1", "above_valence_band_eV": 1.23, "below_conduction_band_eV": 0.48}], "capture_of_a_carrier": {"check_of_the_relaxation_energy": {"method": "r²SCAN in VASP, on its own structures, corrected for each cell's size", "in_the_first_supercell_at_one_k_point_eV": 0.07, "in_128_atoms_with_four_k_points_eV": 0.09}, "charge_before": -1, "captures": "hole", "zero_phonon_line_eV": 1.23, "relaxation_energy_eV": 0.1, "mean_phonon_energy_meV": null, "huang_rhys_factor": null, "classical_barrier_to_nonradiative_capture_eV": null, "emission_peak_if_radiative_eV": 1.12, "emission_width_at_300_K_eV": 0.17}}}}, "agreement": "The functionals r²SCAN, HSE06 and DD-RSH-CAM agree that this defect can turn positive (a donor level) or negative (an acceptor level), and that it is stable at a charge of +1, 0 and −1. A level counts here however deep it is, and needn't dope the crystal. Of the levels that can be compared, (+1/0) differs most: r²SCAN, HSE06 and DD-RSH-CAM put it 42%, 23% and 12% of the way up their gaps, and differ by 30% of the gap. These results aren't independent: the hybrids start from r²SCAN's structures and spins, or from each other's, and try no other charge, and r²SCAN takes HSE06's band edges.", "formation_energy_from_the_elements_in_mid_gap": {"about": "The guest comes from its element at 0 K, and any atom that it replaces returns to its own, so no compound limits their chemical potentials. The Fermi level is in the middle of HSE06's gap, and each method has its own lowest charge there. The elements have r²SCAN's structures and magnetic orders in each method, but for weak moments and moves worth under 0.05 eV, and any change that r²SCAN found in a larger supercell is added in each. Unless it's noted otherwise, the r²SCAN and rev-vdW-DF2 values are VASP's, shifted by our DFT code's difference from it on single points in r²SCAN. The HSE06 value comes from the same code and supercells as its levels, with no dispersion forces. The rev-vdW-DF2 value comes from single points in VASP on r²SCAN's structures and spins, at each charge within 0.5 eV of the lowest in r²SCAN. HSE06's and rev-vdW-DF2's formation energies haven't been checked against measurements. The charge in mid-gap is 0 in r²SCAN, 0 in HSE06, +1 in rev-vdW-DF2. HSE06's value rests on elemental Ti, and a hybrid is poorly suited to a metal with partly filled d bands.", "r²SCAN": {"program": "VASP, shifted towards our DFT code", "charge": 0, "energy_eV": 0.82}, "HSE06": {"program": "our DFT code", "charge": 0, "energy_eV": 0.67, "by_charge_with_fermi_level_at_valence_band_top_eV": {"+1": 0.33, "0": 0.67, "−1": 1.92}}, "rev-vdW-DF2": {"program": "VASP, shifted towards our DFT code", "charge": 1, "energy_eV": 1.06}, "agreement": {"on_the_sign": "they agree", "spread_eV": 0.39, "spread_as_percent_of_the_mean_size": 46}}, "explaining_quantities": {"about": "These are for the first supercell, and the charges that came out stable, except those whose energy is only an estimate. Each functional relaxes from the last one's structure, and stops once it's predicted to gain under 8 meV more (16 in r²SCAN, after its first step), so distances may be a few hundredths of an Å off its own minimum, or still the last one's. One k-point can split bonds that should be equal, by as much as 6% for a soft centre in a narrow gap, and so a splitting of that size doesn't show a real distortion. A guest's move off its site may be false too. Orbitals are Kohn–Sham ones at the supercell's one k-point, which misses the band edges, and count from that functional's own valence-band top with no correction for the cell's charge, so they aren't transition levels. The nearest atoms needn't all be bonded.", "host_band_edges_on_r²SCAN's_structure_with_the_mean_potentials_aligned": {"r²SCAN": {"valence_band_top_eV": 0.0, "conduction_band_bottom_eV": 1.06}, "HSE06": {"valence_band_top_eV": -0.17, "conduction_band_bottom_eV": 1.31}}, "host_static_permittivity_in_r²SCAN_principal_values": [13.1, 13.1, 13.1], "r²SCAN": {"moments_and_shares": "within VASP's atomic spheres", "nearest_atoms_of_the_replaced_atom_Å": {"As": [2.45, 2.45, 2.45, 2.45]}, "by_charge": {"+1": {"nearest_atoms_Å": {"As": [2.49, 2.49, 2.49, 2.49]}, "guest_off_its_site_Å": 0.05, "largest_move_of_a_host_atom_Å": 0.05, "the_cell's_moment_μB": 0, "highest_filled_orbital": {"eV": -0.3, "percent_on_the_guest": 5}, "lowest_empty_orbital": {"eV": 0.77, "percent_on_the_guest": 80}}, "0": {"nearest_atoms_Å": {"As": [2.51, 2.51, 2.51, 2.52]}, "guest_off_its_site_Å": 0.04, "largest_move_of_a_host_atom_Å": 0.07, "the_cell's_moment_μB": 1, "moment_on_the_guest_μB": 0.86, "highest_filled_orbital": {"eV": 0.47, "percent_on_the_guest": 81}, "lowest_empty_orbital": {"eV": 1.01, "percent_on_the_guest": 80}}, "-1": {"nearest_atoms_Å": {"As": [2.51, 2.51, 2.51, 2.53]}, "guest_off_its_site_Å": 0.01, "largest_move_of_a_host_atom_Å": 0.07, "the_cell's_moment_μB": 2, "moment_on_the_guest_μB": 1.4, "highest_filled_orbital": {"eV": 1.01, "percent_on_the_guest": 80}, "lowest_empty_orbital": {"eV": 1.57, "percent_on_the_guest": 4}}}}, "HSE06": {"moments_and_shares": "Hirshfeld's and Voronoi's, in our DFT code", "nearest_atoms_of_the_replaced_atom_Å": {"As": [2.45, 2.45, 2.45, 2.45]}, "by_charge": {"+1": {"nearest_atoms_Å": {"As": [2.46, 2.47, 2.47, 2.47]}, "guest_off_its_site_Å": 0.06, "largest_move_of_a_host_atom_Å": 0.05, "the_cell's_moment_μB": 0, "highest_filled_orbital": {"eV": -0.34, "percent_on_the_guest": 3}, "lowest_empty_orbital": {"eV": 1.35, "percent_on_the_guest": 62}}, "0": {"no_atom_moved_in_this_functional": true, "nearest_atoms_Å": {"As": [2.51, 2.51, 2.51, 2.52]}, "guest_off_its_site_Å": 0.04, "largest_move_of_a_host_atom_Å": 0.07, "the_cell's_moment_μB": 1, "moment_on_the_guest_μB": 0.92, "highest_filled_orbital": {"eV": -0.22, "percent_on_the_guest": 28}, "lowest_empty_orbital": {"eV": 1.71, "percent_on_the_guest": 57}}, "-1": {"nearest_atoms_Å": {"As": [2.53, 2.53, 2.53, 2.54]}, "guest_off_its_site_Å": 0.0, "largest_move_of_a_host_atom_Å": 0.09, "the_cell's_moment_μB": 2, "moment_on_the_guest_μB": 1.59, "highest_filled_orbital": {"eV": 0.61, "percent_on_the_guest": 69}, "lowest_empty_orbital": {"eV": 1.99, "percent_on_the_guest": 2}}}}, "DD-RSH-CAM": {"moments_and_shares": "Hirshfeld's and Voronoi's, in our DFT code", "nearest_atoms_of_the_replaced_atom_Å": {"As": [2.44, 2.44, 2.44, 2.44]}, "by_charge": {"+1": {"nearest_atoms_Å": {"As": [2.46, 2.46, 2.46, 2.46]}, "guest_off_its_site_Å": 0.06, "largest_move_of_a_host_atom_Å": 0.05, "the_cell's_moment_μB": 0, "highest_filled_orbital": {"eV": -0.33, "percent_on_the_guest": 3}, "lowest_empty_orbital": {"eV": 1.55, "percent_on_the_guest": 56}}, "0": {"nearest_atoms_Å": {"As": [2.52, 2.52, 2.52, 2.53]}, "guest_off_its_site_Å": 0.06, "largest_move_of_a_host_atom_Å": 0.1, "the_cell's_moment_μB": 1, "moment_on_the_guest_μB": 0.95, "highest_filled_orbital": {"eV": -0.27, "percent_on_the_guest": 2}, "lowest_empty_orbital": {"eV": 1.87, "percent_on_the_guest": 49}}, "-1": {"nearest_atoms_Å": {"As": [2.54, 2.54, 2.54, 2.56]}, "guest_off_its_site_Å": 0.01, "largest_move_of_a_host_atom_Å": 0.11, "the_cell's_moment_μB": 2, "moment_on_the_guest_μB": 1.65, "highest_filled_orbital": {"eV": 0.25, "percent_on_the_guest": 68}, "lowest_empty_orbital": {"eV": 2.12, "percent_on_the_guest": 1}}}}}, "structure": {"host": {"relaxed_in": "r²SCAN", "relaxed_by": "our DFT code", "cell": {"a": 11.34}, "sites": [["Ga", "4a", 0, 0, 0], ["Ga", "24g", 0.0002, 0.25, 0.25], ["Al", "4b", 0.5, 0.5, 0.5], ["As", "16e", 0.3751, 0.3751, 0.3751], ["As", "16e", 0.875, 0.875, 0.875]], "starting_structure": "an ordered model of a disordered alloy, made by putting other elements into a structure from the Materials Project or the Crystallography Open Database and relaxing it with the learned potential PET-OMat"}, "defect_in_r²SCAN": {"supercell_vectors_Å": [[0.0, 11.34, 0.0], [-11.34, 0.0, 0.0], [0.0, 0.0, 11.34]], "the_16_nearest_atoms_from_the_guest_by_charge_Å": {"+1": [["As", 1.43, 1.44, -1.43], ["As", -1.41, -1.41, -1.49], ["As", -1.41, 1.49, 1.41], ["As", 1.49, -1.41, 1.41], ["Ga", -2.83, -2.82, -0.03], ["Ga", 0.03, -2.83, 2.83], ["Ga", -2.83, 0.03, 2.83], ["Ga", -2.82, 0.05, -2.89], ["Ga", 0.06, -2.82, -2.89], ["Ga", 2.9, -2.82, -0.05], ["Ga", -2.82, 2.89, -0.05], ["Ga", 2.89, 0.06, 2.82], ["Ga", 0.05, 2.89, 2.82], ["Ga", 2.88, 0.02, -2.88], ["Ga", 0.02, 2.89, -2.88], ["Ga", 2.88, 2.88, -0.02]], "0": [["As", -1.43, -1.43, -1.48], ["As", 1.48, -1.43, 1.43], ["As", -1.41, 1.51, 1.41], ["As", 1.45, 1.47, -1.44], ["Ga", -2.81, 0.04, 2.81], ["Ga", 0.04, -2.83, 2.83], ["Ga", -2.83, -2.83, -0.04], ["Ga", -2.81, 0.04, -2.87], ["Ga", 2.88, 0.04, 2.82], ["Ga", 0.03, -2.82, -2.88], ["Ga", 2.88, -2.82, -0.03], ["Ga", 0.03, 2.89, 2.82], ["Ga", -2.82, 2.9, -0.03], ["Ga", 2.86, 0.04, -2.86], ["Ga", 0.04, 2.88, -2.87], ["Ga", 2.87, 2.88, -0.03]], "-1": [["As", -1.44, -1.44, -1.47], ["As", 1.47, -1.44, 1.44], ["As", -1.44, 1.47, 1.44], ["As", 1.46, 1.46, -1.46], ["Ga", -2.83, -2.83, -0.03], ["Ga", 0.03, -2.83, 2.83], ["Ga", -2.83, 0.04, 2.83], ["Ga", -0.01, -2.83, -2.85], ["Ga", -2.84, -0.01, -2.85], ["Ga", 2.85, -2.83, 0.01], ["Ga", 2.85, -0.01, 2.84], ["Ga", -2.84, 2.86, 0.01], ["Ga", -0.01, 2.86, 2.84], ["Ga", 0.03, 2.86, -2.85], ["Ga", 2.85, 0.03, -2.85], ["Ga", 2.85, 2.86, -0.03]]}}}, "notes": {"on all the methods": ["Charges from +1 to −1 were calculated, in a supercell of 64 atoms whose images lie 11.3 Å apart. There, at one mean-value k-point, away from Γ, VASP relaxed 22 defect structures with PBEsol, and then, with r²SCAN, the best at each charge that the defect held. A relaxation stops, often at its first step in the second functional, once it is predicted to gain under 4 meV more in the first or 8 meV in the second (16 after its first step), and that gain is counted. One that runs out of steps may have up to 50 meV left. The size correction (after Kumagai and Oba) uses a static permittivity of 13.1. Of the structures in PBEsol, 12 began from random distortions, at charges of +1, 0 and −1. Where PBEsol left other forms near the best there, the lowest few were relaxed in r²SCAN too. That stage found no clearly lower state that is counted.", "Only the nearest neighbours are listed, so longer bonds may be left out.", "Every value leaves out spin–orbit coupling, which in r²SCAN narrows the host's gap by 0.10 eV (10%).", "The host was relaxed with its symmetry kept. On a coarser k-mesh that both codes took, VASP's gap with the supercell's PAW files differs from our DFT code's in HSE06 by −0.015 eV (−1.0%), and in DD-RSH-CAM by −0.066 eV (−3.8%). The conduction-band bottom is set by our DFT code's gap, so depths below it from VASP's cells would change by as much against VASP's own.", "DD-RSH-CAM's share of exact exchange comes from the electronic permittivity in r²SCAN, and wasn't made self-consistent. Fitted to the screening in the random-phase approximation on r²SCAN's bands, its inverse range is 1.20 Å⁻¹.", "The search can still miss a lower structure. In 91 settled defects of a random sample, twelve further random starting structures at each charge that they held lowered the least energy at some Fermi level by over 0.1 eV in 11, in r²SCAN's first supercell. The median of those falls was 0.4 eV (17% of the gap), and the largest 1.9 eV. Counting unstable charges too, 27 of 424 states fell by over 0.1 eV. This record's values include no such further random structures.", "To scale any error here, 0.1 eV is 6.7% of this crystal's gap in HSE06. The tests and other runs of ours that the methods' notes cite mostly used earlier builds of the programs."], "on r²SCAN": ["Aligned by the mean electrostatic potential, HSE06's valence-band top lies 0.17 eV below r²SCAN's, and its conduction-band bottom 0.25 eV above r²SCAN's, whose gap is 1.06 eV with the supercell's settings. Unless it is said below, a deep level stays put while those edges move, so its depth changes by that edge's shift.", "With r²SCAN, VASP also relaxed the states that are stable or nearly so in a larger supercell, of 128 atoms whose images lie 16.0 Å apart, and corrected them likewise. That changed their energies by +0.03 eV at +1, +0.01 eV at 0 and +0.03 eV at −1. In that cell they and the perfect crystal were last relaxed with four k-points in place of one, which by itself changed their energies by up to 0.02 eV. The results include those changes, while the structures and the relaxation that follows a capture are the first cell's. Any other charge takes the change of the nearest one that was repeated. Counting from the valence-band top, the first cell alone gave (+1/0) at 0.64 eV; (0/−1) at 1.23 eV.", "At a charge of +1, it has 4 As at 2.49 Å, where Al had 4 As at 2.45 Å. At a charge of 0, with one unpaired electron and 85% of the atoms' spin on one Ti, it has 4 As at 2.51 Å, where Al had 4 As at 2.45 Å. At a charge of −1, with two unpaired electrons and 84% of the atoms' spin on one Ti, it has 4 As at 2.52 Å, where Al had 4 As at 2.45 Å.", "These energies put the crystal 2 meV per atom above its competing phases of other formulas, which is within the functional's error, so it is taken as level with them, which narrows the chemical potentials' range or fixes them.", "At a charge of +1 the defect can capture an electron from the conduction-band bottom, which frees 0.87 eV. The atoms then move, by 0.9 amu^½ Å in mass-weighted distance, and give 0.08 eV to phonons, so the emission peaks at 0.79 eV. They relax too little within the cell for the phonons' energy to be told from noise, but by a classical estimate the band is 0.15 eV wide at half its height at 300 K. As it came, that energy is 27 meV, for a Huang–Rhys factor of 2.9, which is only for information. The two states' parabolas cross 1.9 eV up, which is the classical barrier to capture without light. Any error in HSE06's gap passes into these energies. This isn't the light of a transition within Ti's own d or f shells, which wasn't calculated. With so little relaxation the barrier can't be told from noise either. In our tests of an earlier version of this method in GaN, emission peaks were 0.15 to 0.9 eV too low, or 4 to 26% of its gap.", "Where Ti has a partly filled d or f shell, its levels are less sure, since r²SCAN misplaces such a shell.", "The level (0/−1) lies inside r²SCAN's own conduction band, and would leave the gap if it moved with that edge to HSE06's.", "The chemical potentials rest on energies at 0 K in r²SCAN, by our DFT code, of the elements, the host and any competing phases, each relaxed within its symmetry and searched for lower magnetic states in small cells. Those phases were picked from lists of known and predicted crystals by earlier calculations and learned potentials' estimates, so one may have been missed. Unmeasured cells that seem to be only the host with a little of the guest weren't counted.", "The formation energy depends only on the difference between the two chemical potentials, and other pairs may give the same."], "on HSE06": ["Our DFT code then relaxed the perfect cell and three of the defect's structures in HSE06, on the same lattice. The perfect cell's atoms hardly moved. The valence-band top and the gap of 1.48 eV are HSE06's by our DFT code for the crystal's own cell, whose atoms were relaxed likewise, but on a k-mesh and with its symmetry kept. That hardly changed the gap.", "At each structure's end our DFT code searched for a lower electronic state, with the net spin free. The atoms were held in that search, so it can miss a state that is lower only once they have moved. For the states that count it found none more than 0.03 eV lower.", "With r²SCAN, VASP also relaxed the states that are stable or nearly so in a larger supercell, of 128 atoms whose images lie 16.0 Å apart, and corrected them likewise. That changed their energies by +0.03 eV at +1, +0.01 eV at 0 and +0.03 eV at −1. In that cell they and the perfect crystal were last relaxed with four k-points in place of one, which by itself changed their energies by up to 0.02 eV. HSE06 wasn't run in that cell, and its energies at those charges are given the same changes. Any other charge takes the change of the nearest one that was repeated.", "As the Fermi level rises through the gap, the defect's charge goes from +1 to 0, then −1. (+1/0) lies 0.34 eV above the valence-band top and 1.15 eV below the conduction-band bottom. (0/−1) lies 1.25 eV above the valence-band top and 0.23 eV below the conduction-band bottom.", "Counting from the valence-band top, the study from r²SCAN's energies, in the same gap, has (+1/0) at 0.62 eV; (0/−1) at 1.25 eV.", "At a charge of +1, it has 4 As at 2.47 Å, where Al had 4 As at 2.45 Å. At a charge of 0, with one unpaired electron and 89% of the atoms' spin on one Ti, it has 4 As at 2.51 Å, where Al had 4 As at 2.45 Å. At a charge of −1, with two unpaired electrons and 79% of the atoms' spin on one Ti, it has 4 As at 2.53 Å, where Al had 4 As at 2.45 Å.", "The defect's own relaxation in HSE06 gained 0.01 eV at +1, 0.00 eV at 0 and 0.01 eV at −1.", "At a charge of +1 the defect can capture an electron from the conduction-band bottom, which frees 1.15 eV. The atoms then move, by 1.3 amu^½ Å in mass-weighted distance, and give 0.14 eV to phonons, so the emission peaks at 1.01 eV. Of that relaxation, 0.02 eV is the correction for the cell's size, mostly for the ions' polarisation beyond it. The motion and its forces are only those within the cell. By the forces that set off that motion, the phonons' mean energy is 28 meV, and so the Huang–Rhys factor is 4.9. That makes the band 0.14 eV wide at half its height in the cold, and 0.21 eV at 300 K. The two states' parabolas cross 1.9 eV up, which is the classical barrier to capture without light. Any error in HSE06's gap passes into these energies. Stiff modes rule the phonons' mean energy, so the Huang–Rhys factor is a lower bound. This isn't the light of a transition within Ti's own d or f shells, which wasn't calculated. This hybrid's light, as it's calculated here, wasn't checked against measurement.", "Where Ti has a partly filled d or f shell, its levels are less sure, since its starting structures and spins come from semilocal functionals, and a hybrid too can misplace such a shell."], "on DD-RSH-CAM": ["Our DFT code then relaxed the perfect cell and three of the defect's structures in DD-RSH-CAM, on the same lattice. The perfect cell's atoms moved by up to 0.01 Å, which gained 0.00 eV, and the defect's structures were given the same moves beforehand. The valence-band top and the gap of 1.71 eV are DD-RSH-CAM's by our DFT code for the crystal's own cell, whose atoms were relaxed likewise, but on a k-mesh and with its symmetry kept. That hardly changed the gap. DD-RSH-CAM's share of exact exchange falls from 100% at short range to 9% at long range, which is the inverse of the crystal's electronic permittivity, and is half way between at 0.4 Å.", "At each structure's end our DFT code searched for a lower electronic state, with the net spin free. The atoms were held in that search, so it can miss a state that is lower only once they have moved. For the states that count it found none more than 0.03 eV lower.", "With r²SCAN, VASP also relaxed the states that are stable or nearly so in a larger supercell, of 128 atoms whose images lie 16.0 Å apart, and corrected them likewise. That changed their energies by +0.03 eV at +1, +0.01 eV at 0 and +0.03 eV at −1. In that cell they and the perfect crystal were last relaxed with four k-points in place of one, which by itself changed their energies by up to 0.02 eV. DD-RSH-CAM wasn't run in that cell, and its energies at those charges are given the same changes. Any other charge takes the change of the nearest one that was repeated.", "As the Fermi level rises through the gap, the defect's charge goes from +1 to 0, then −1. (+1/0) lies 0.21 eV above the valence-band top and 1.50 eV below the conduction-band bottom. (0/−1) lies 1.23 eV above the valence-band top and 0.48 eV below the conduction-band bottom.", "Counting from the valence-band top, the study from r²SCAN's energies, in HSE06's gap of 1.5 eV, has (+1/0) at 0.62 eV; (0/−1) at 1.25 eV. That puts (+1/0) 0.87 eV and (0/−1) 0.23 eV below HSE06's conduction-band bottom.", "At a charge of +1, it has 4 As at 2.46 Å, where Al had 4 As at 2.44 Å. At a charge of 0, with one unpaired electron and 92% of the atoms' spin on one Ti, it has 4 As at 2.52 Å, where Al had 4 As at 2.44 Å. At a charge of −1, with two unpaired electrons and 82% of the atoms' spin on one Ti, it has 4 As at 2.55 Å, where Al had 4 As at 2.44 Å.", "The defect's own relaxation in DD-RSH-CAM gained 0.01 eV at +1, 0.01 eV at 0 and 0.02 eV at −1.", "At a charge of −1 the defect can capture a hole from the valence-band top, which frees 1.23 eV. The atoms then move, by 1.4 amu^½ Å in mass-weighted distance, and give 0.10 eV to phonons, so the emission peaks at 1.12 eV. Of that relaxation, 0.02 eV is the correction for the cell's size, mostly for the ions' polarisation beyond it. The motion and its forces are only those within the cell. They relax too little within the cell for the phonons' energy to be told from noise, but by a classical estimate the band is 0.17 eV wide at half its height at 300 K. As it came, that energy is 26 meV, for a Huang–Rhys factor of 3.9, which is only for information. The two states' parabolas cross 3.1 eV up, which is the classical barrier to capture without light. Any error in DD-RSH-CAM's gap passes into these energies. This isn't the light of a transition within Ti's own d or f shells, which wasn't calculated. With so little relaxation the barrier can't be told from noise either. This hybrid's light, as it's calculated here, wasn't checked against measurement.", "Where Ti has a partly filled d or f shell, its levels are less sure, since its starting structures and spins come from semilocal functionals, and a hybrid too can misplace such a shell."]}, "run_times": ["HSE06 single point, with a search for lower states, in our DFT code, 2 runs (64 atoms): 681 to 1,941 s each on 8 vCPUs (Intel Xeon).", "HSE06 relaxation, with a search for lower states, in our DFT code, 4 runs (64 atoms): 155 to 2,460 s each on 8 vCPUs (AMD EPYC, Intel Xeon).", "HSE06 band edges of the host in our DFT code, 2 runs (16 atoms): 21 to 26 s each on 16 vCPUs (AMD EPYC).", "HSE06 relaxation of the host's own cell in our DFT code (16 atoms): 37 s on 16 vCPUs (Intel Xeon).", "DD-RSH-CAM single point, with a search for lower states, in our DFT code, 2 runs (64 atoms): 971 to 1,702 s each on 8 vCPUs (AMD EPYC, Intel Xeon).", "DD-RSH-CAM relaxation, with a search for lower states, in our DFT code, 4 runs (64 atoms): 645 to 3,333 s each on 8 vCPUs (AMD EPYC, Intel Xeon).", "DD-RSH-CAM band edges of the host in our DFT code, 2 runs (16 atoms): 25 to 32 s each on 16 vCPUs (AMD EPYC).", "DD-RSH-CAM relaxation of the host's own cell in our DFT code (16 atoms): 61 s on 8 vCPUs (AMD EPYC).", "HSE06 single point of a reference in our DFT code, 2 runs (1 to 2 atoms): 9 to 21 s each on 8 vCPUs (AMD EPYC).", "r²SCAN single point, with a search for lower states, in our DFT code, 4 runs (64 atoms): 52 to 230 s each on 8 vCPUs (AMD EPYC, Intel Xeon).", "r²SCAN single point of a reference in our DFT code, 2 runs (1 to 2 atoms): 2 to 8 s each on 8 vCPUs (AMD EPYC).", "G₀W₀ of the host in our DFT code (16 atoms): 36 s on 16 vCPUs (Intel Xeon).", "G₀W₀ of a doped supercell in our DFT code (64 atoms): 171 s on 16 vCPUs (Intel Xeon)."]}